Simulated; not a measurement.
{"material": "amorphous La₅₄Y₂₄Al₂₂ oxide", "nominal_atomic_percent": {"Al": 8.8, "La": 21.6, "O": 60.0, "Y": 9.6}, "how_its_cells_were_made": "The learned potential PET-MAD-S 1.6 cooled 6 melts of about 100 atoms (starting temperature 3800 to 4400 K) at 84 to 97 K/ps, with its pressure corrected to DFT's, to 45% of their starting temperature, and then to 300 K in a few ps. VASP, in r²SCAN+rVV10 without spin, then relaxed each glass's atoms and volume at 0 K. Springs kept the hot anions from pairing. So fast a quench leaves more disorder than a real glass has, and the composition may really crystallise or unmix.", "cell": "Number 4 of 6. One cell's values scatter about the glass's.", "atoms_in_the_cell": {"Al": 9, "La": 21, "O": 60, "Y": 10}, "structure": {"method": "A learned potential's quench, last relaxed in r²SCAN+rVV10 by our DFT code.", "cubic_cell_side_angstrom": 11.546, "positions_angstrom": {"Al": [[5.49, 2.34, 8.95], [5.98, 5.23, 3.4], [4.73, 4.67, 9.3], [6.18, 8.62, 8.66], [5.53, 9.22, 0.21], [0.85, 6.54, 0.68], [4.3, 8.72, 6.19], [11.47, 7.84, 3.42], [9.4, 1.25, 2.32]], "La": [[2.35, 9.73, 10.98], [3.87, 1.06, 0.52], [2.82, 6.78, 4.12], [4.48, 2.61, 4.15], [9.25, 6.07, 2.41], [9.68, 10.27, 4.31], [9.84, 9.29, 0.3], [7.81, 6.45, 10.58], [10.69, 5.47, 5.97], [7.12, 11.49, 10.0], [11.39, 0.12, 9.25], [0.8, 3.71, 3.12], [2.5, 3.83, 6.75], [9.19, 8.89, 8.06], [11.5, 1.36, 5.8], [2.82, 7.09, 8.69], [4.14, 5.83, 0.75], [3.07, 0.28, 7.75], [2.67, 10.86, 3.85], [1.77, 3.16, 10.12], [8.22, 3.03, 4.93]], "O": [[1.6, 11.17, 5.99], [5.65, 4.0, 2.16], [9.28, 10.6, 9.78], [11.52, 5.15, 0.01], [0.47, 3.6, 5.55], [2.31, 10.98, 1.46], [11.35, 7.62, 1.65], [4.53, 0.66, 2.78], [8.43, 4.84, 6.59], [1.27, 7.42, 10.74], [8.34, 2.31, 10.31], [5.95, 4.37, 4.94], [5.83, 4.95, 10.73], [5.66, 7.63, 5.77], [4.54, 8.62, 8.13], [2.88, 4.4, 4.4], [4.02, 8.89, 4.19], [9.41, 1.12, 4.08], [11.04, 7.47, 7.39], [7.72, 1.49, 1.75], [9.65, 4.8, 9.46], [3.55, 1.89, 6.07], [10.53, 2.42, 1.7], [6.64, 8.82, 10.4], [8.35, 7.58, 0.91], [0.81, 9.16, 4.13], [2.43, 0.6, 10.21], [4.39, 5.58, 7.8], [11.43, 1.89, 10.67], [3.26, 5.22, 10.21], [2.07, 5.98, 1.81], [9.32, 2.08, 6.83], [9.74, 7.77, 10.0], [1.18, 5.22, 8.2], [0.43, 6.33, 4.15], [4.84, 6.5, 2.95], [7.2, 7.22, 8.29], [6.3, 3.82, 8.4], [9.89, 4.34, 3.93], [5.65, 1.92, 10.66], [7.07, 10.0, 7.96], [9.78, 8.03, 3.87], [2.68, 7.87, 6.35], [1.19, 1.87, 7.9], [1.04, 1.36, 3.52], [5.94, 0.92, 8.12], [2.07, 2.59, 0.91], [8.41, 4.66, 0.67], [3.89, 3.02, 8.9], [4.21, 8.06, 0.09], [7.34, 6.29, 3.6], [1.53, 9.85, 8.57], [0.19, 10.57, 11.25], [9.97, 11.16, 1.93], [6.22, 9.6, 1.79], [7.3, 10.13, 4.49], [6.47, 1.34, 4.73], [10.42, 10.37, 6.57], [4.46, 10.5, 6.19], [4.94, 10.74, 11.09]], "Y": [[10.03, 3.46, 11.31], [8.5, 3.36, 8.34], [0.83, 9.19, 6.54], [6.15, 8.25, 3.66], [6.56, 0.0, 2.9], [0.55, 0.8, 1.13], [6.4, 11.31, 6.28], [11.23, 6.29, 9.44], [6.37, 5.78, 6.72], [6.86, 3.21, 0.44]]}}, "density": {"method": "The volume that VASP's r²SCAN+rVV10 gave after the learned potential's quench.", "known_error": "It was 4% from the measured density (root mean square) in 45 oxide glasses and dense films.", "g_per_cm3": 5.4}, "thermal_conductivity": {"method": "Calculated by the harmonic theory of Allen and Feldman, in r²SCAN+rVV10 without spin, by our plane-wave PAW DFT code. That relaxed the cell's atoms again at its volume, to 0.003 eV/Å, and found its force constants by perturbation theory, at 500 eV and Γ. They were interpolated to 4×4×4 wavevectors, with the long-ranged forces of the Born charges. A mode's diffusivity sums its couplings to the others by the heat flux, and we gave that sum's delta function a Gaussian's standard deviation of 0.94 meV, which is four spacings of the lower half of the modes. The modes have Bose–Einstein statistics, and the structure is frozen at every temperature. Anharmonicity, the long free paths of sound waves, any electrons' heat and a film's interfaces are left out.", "known_error": "It usually reads low, and it failed its check on films. For about 55 bulk oxide glasses at room temperature, it gave a median 0.8 of the measured value, and 0.65 to 1.1 for eight in ten. About a quarter of those were measured as diffusivities, which we multiplied by our own heat capacities. For 19 oxide and nitride films the median was 0.8 too, but that range was 0.5 to 1.6, and it predicted the changes between one laboratory's films no better than assuming none. In–Zn and In–Ga–Zn oxides read 0.45 to 0.75, and no oxide of Hf or Zr could be checked. Other temperatures are nearly unchecked, and the cold values can be much lower still, as Si₃N₄'s was at 100 K.", "at_300_k_w_per_m_k": 0.731, "along_x_y_and_z_at_300_k_w_per_m_k": [0.696, 0.744, 0.752], "by_temperature_w_per_m_k": {"100 K": 0.41, "150 K": 0.543, "200 K": 0.632, "250 K": 0.691, "300 K": 0.731, "400 K": 0.779, "500 K": 0.804, "600 K": 0.82}}, "dielectric_response": {"method": "Perturbation theory in r²SCAN+rVV10 by our DFT code, on a shifted 2×2×2 mesh, with the ions' part from the harmonic modes at Γ. One soft mode can dominate that part in a cell.", "known_error": "These weren't themselves checked against measurements. In 356 oxide cells both constants were a median 2% above those of a method in VASP, whose static constant erred by about 25% against measured oxides. That one was 1.6 to 1.8 times too high for five of nine films with much La or Zr, and only 0.4 to 0.6 of the four highest measured constants, those of Nb₂O₅, SrTa₂O₆, LaLuO₃ and a bismuth borate.", "electronic_dielectric_constant": 3.86, "static_dielectric_constant": 20.5, "mean_born_charges_e": {"Al": 2.62, "La": 4.01, "O": -2.41, "Y": 3.67}}, "run_times": ["r²SCAN+rVV10 relaxation, perturbation theory with a field and Allen–Feldman sums in our DFT code (100 atoms): 704 s on 16 vCPUs (AMD EPYC)."]}